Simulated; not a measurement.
{"formula": "Ca2Pt4Al3Ge", "space_group": "P-4m2", "property": "relaxed structure and formation energy", "method": {"name": "r²SCAN", "program": "our DFT code", "known_error": "On alloys and other crystals with few anions or none in our tests, it missed measured formation enthalpies by 0.05 eV per atom and volumes by 1.5% on average. Its competing phases and elements may have used any of our builds. Put on one zero, their energies agreed within 0.13 meV per atom in nine of ten, but about one magnetic run in fifty ended in another state."}, "notes": ["A learned potential took the relaxation's first steps, and DFT finished it. No distortion of lower symmetry was looked for, except any that an order of spins or orbitals brings, so the crystal may be unstable against one.", "The values with spin–orbit coupling rest on a further run, with no atom moved. All the others leave it out. In our tests on six compounds, our DFT code and VASP differed by 0.01 eV per atom on average in the coupling's effect on the formation energy.", "The hull is built from a list of measured and predicted phases of these elements, in the same method. Most of those were relaxed by a learned potential and then loosely by DFT, which in a few left the potential's cell as it was.", "In our tests the cohesive energies of 22 transition metals missed by 0.4 eV per atom on average, and a compound carries its elements' errors in proportion.", "The states at the Fermi level are averaged over about 0.1 eV.", "A label such as Pt1 counts that element's sites, in the structure's order.", "The formation energy is relative to fcc Ca, fcc Pt, fcc Al and diamond Ge.", "Our list of phases has no other structure of this formula, so none was compared."], "caution": "Some of these results are doubtful; see the notes after them.", "values": {"formation_energy_eV_per_atom": -1.029, "energy_above_hull_meV_per_atom": 43, "cohesive_energy_eV_per_atom": 5.18, "band_gap_eV": 0.0, "states_at_fermi_level_per_eV_per_atom": 0.51, "unenhanced_sommerfeld_coefficient_mJ_per_K2_per_mol_of_atoms": 1.21, "density_g_per_cm3": 9.03, "volume_Å3_per_atom": 18.65, "magnetic_order": "none", "formation_energy_with_spin_orbit_eV_per_atom": -1.008, "band_gap_with_spin_orbit_eV": 0.0, "states_at_fermi_level_with_spin_orbit_per_eV_per_atom": 0.52, "dimensions_of_bonding": 3, "is_polar": false, "nearest_neighbours_Å": {"Pt–Al": 2.45, "Pt–Ge": 2.52, "Ca–Pt": 3.27}, "neighbours": {"Ca": "8 Pt (4 at 3.27 and 4 at 3.31 Å), 6 Al (4 at 3.28 and 2 at 3.32 Å) and 2 Ge at 3.32 Å", "Pt1 and Pt2": "4 Al at 2.50 Å, 4 Pt at 3.04 Å and 4 Ca at 3.31 Å [distorted cuboctahedron]", "Pt3": "3 Al (1 at 2.45 and 2 at 2.52 Å), 2 Ge at 2.52 Å and 4 Ca at 3.27 Å", "Al1": "4 Pt at 2.52 Å, 4 Ge at 3.04 Å and 4 Ca at 3.32 Å [distorted cuboctahedron]", "Al2": "5 Pt (1 at 2.45 and 4 at 2.50 Å) and 4 Ca at 3.28 Å", "Ge": "4 Pt at 2.52 Å, 4 Al at 3.04 Å and 4 Ca at 3.32 Å [distorted cuboctahedron]"}, "shortest_distances_of_other_pairs_Å": {"Al–Al": 3.97}, "lowest_mixture_of_other_formulas": [{"formula": "Ca4Pt4Ge3", "space_group": "C2/c", "share_of_atoms": 0.367, "formation_energy_eV_per_atom": -1.022, "structure_is_by_analogy": true}, {"formula": "CaPt2Al2", "space_group": "I4/mmm", "share_of_atoms": 0.333, "formation_energy_eV_per_atom": -1.108, "structure_is_from": "OQMD"}, {"formula": "Pt2Al3", "space_group": "P-3m1", "share_of_atoms": 0.167, "formation_energy_eV_per_atom": -1.083, "structure_is_from": "the Materials Project"}, {"formula": "PtAl", "space_group": "P2_13", "share_of_atoms": 0.133, "formation_energy_eV_per_atom": -1.11, "structure_is_from": "the Materials Project"}], "energy_above_that_mixture_meV_per_atom": 43}, "structure": {"cell": {"a": 4.299, "c": 10.094}, "sites": [["Ca", "2g", 0, 0.5, 0.2496], ["Pt", "1a", 0, 0, 0], ["Pt", "1b", 0.5, 0.5, 0], ["Pt", "2g", 0, 0.5, 0.631], ["Al", "1c", 0.5, 0.5, 0.5], ["Al", "2g", 0, 0.5, 0.8738], ["Ge", "1d", 0, 0, 0.5]], "relaxed_in": "r²SCAN", "before_relaxation": {"source": "a calculated one from the Alexandria database", "space_group": "P-4m2", "cell": {"a": 4.379, "c": 9.966}, "sites": [["Ca", "2g", 0, 0.5, 0.2471], ["Pt", "1a", 0, 0, 0], ["Pt", "1b", 0.5, 0.5, 0], ["Pt", "2g", 0, 0.5, 0.6292], ["Al", "1c", 0.5, 0.5, 0.5], ["Al", "2g", 0, 0.5, 0.8762], ["Ge", "1d", 0, 0, 0.5]]}}, "notes_on_the_results": {"notes": ["In a separate calculation of its elastic constants at 0 K, a strain lowered the structure's energy, so it came out mechanically unstable. These values are for it undistorted.", "No lower state came from starting with parallel or opposed spins. The first, coarse run had moments, which died in the relaxation."]}, "run_times": {"relaxation_and_ground_state": ["The learned potential PET-MAD, first guess at the structure, which DFT may not use (10 atoms): 10 s on 4 vCPUs (Intel Xeon).", "Our DFT code, r²SCAN single point, 9 runs (10 atoms): from 10 s (196 k-points, light settings) to 26 s (486 k-points) on 4 vCPUs (AMD EPYC), summing to 2.4 min.", "Our DFT code, r²SCAN single point, 3 runs (20 atoms, spin-polarised, light settings): from 15 s (98 k-points) to 29 s (128 k-points) on 16 vCPUs (AMD EPYC), summing to 63 s.", "Our DFT code, r²SCAN relaxation, 3 runs (10 atoms): from 17 s (486 k-points, 5 steps) to 30 s (196 k-points, spin-polarised, 10 steps) on 16 vCPUs (AMD EPYC), summing to 75 s.", "Our DFT code, r²SCAN single point with band energies (10 atoms, 256 k-points, bands at 126 k-points): 15 s on 16 vCPUs (AMD EPYC).", "Our DFT code, r²SCAN single point with density of states (10 atoms, 147 k-points, 1,176-point k-mesh for the density of states): 21 s on 4 vCPUs (AMD EPYC).", "Our DFT code, r²SCAN+SOC single point with density of states (10 atoms, 147 k-points, 1,176-point k-mesh for the density of states): 38 s on 16 vCPUs (AMD EPYC).", "Together these used 63 vCPU-minutes."]}}